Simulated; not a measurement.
{"fragment": "CH3", "formula": "CH3", "covered_by": "(EtCp)*, 5 in the cell, or 3.0 a nm²", "abbreviations": {"EtCp": "ethylcyclopentadienyl, C7H9"}, "face": "NiAl(110)", "about": "Part of a network of reactions for the thermal atomic layer deposition of NiAl on itself. The slab was cut from the crystal at rev-vdW-DF2's lattice (a = 2.881 Å), and is 6.2 Å thick, with its lowest 50% of atoms held and Al and Ni outermost. In rev-vdW-DF2 it had the lowest surface energy of 8 endings of 5 low-index faces that aren't polar, each in its smallest cell, at chemical potentials midway between those of the film's equilibria with its two neighbouring solids. In rev-vdW-DF2's tests of this slab with Cl, CO and an adatom, a finer k-mesh than the energies' moved an energy of adsorption by up to 0.02 eV (1.2%), a wider cell (where the site was the same) by 0.01 eV (1.1%), and more held layers by 0.04 eV (2.9%), where the percentages are of those energies' mean size.", "method": "Plane-wave PAW DFT in our DFT code. rev-vdW-DF2 made the structures and vibrations, from starts that learned potentials proposed, and r²SCAN+rVV10, optB88-vdW and RPBE are single points on those structures. optB88-vdW is close kin to rev-vdW-DF2, so their agreement shows little. RPBE has no dispersion, so it binds large fragments too weakly, to the slab and to each other. A star marks what is adsorbed. Energies are electronic, with no zero-point energy unless they say so. PET-MAD ran with D3 dispersion. The slab is Al56Ni56, with its lowest 56 atoms held, in a cell of 1.64 nm² by 25 Å, with a dipole correction. Its k-mesh is 2×2 shifted for structures and 3×3 for energies, which are extrapolated from a Gaussian smearing of 0.2 eV. Each energy had a search for lower electronic states. rev-vdW-DF2's also tested for a magnet, and the other methods have spin only where it found one. In a bond or a structure the slab's atoms are marked (s) and the layer's (l), and z is from the slab's highest atom under the layer alone. Atoms count as bonded within 1.22 times the sum of their covalent radii plus 0.1 Å, and hollows of different stacking aren't told apart. Wavenumbers are with the slab held still, so by the reduced mass the stretch of a bond to one of its atoms is too low, by up to about half where that atom is much the lighter. The layer is held still too, so the stretch of a heavy atom's bond to one of its light atoms can be several times too low. The layer's copies are spectators, and whatever the equation names is added to them. Every structure has that same count, which stay whole on the slab but are arranged anew, and its energy is taken against the layer alone, as its own search arranged it, which needn't be the lowest way. What is added can squeeze the spectators into the rest of a small cell, which can cost more than on a wide face at this coverage. Only a metal atom that is added, bare or in a complex, may bond to spectators, and not if one of its ligands is their like. Any other bond to one counts as another species, and so as another step. Whether such a layer would form, or last at a process's temperature, isn't tested here.", "the_layer_alone_in_rev-vdW-DF2": {"copies_by_their_bonds": {"C to 1 Al; C to 1 Al and 1 Ni; C to 1 Ni (×3)": 1, "C to 1 Al; C to 1 Ni": 1, "C to 1 Al": 1, "C to 1 Al; C to 1 Al and 1 Ni (×2); C to 1 Ni (×2)": 1, "C to 1 Al (×2); C to 1 Ni": 1}}, "known_errors": ["Against 9 binding energies of H, O and small molecules on Ru, Rh and Ir, derived from measurements, the mean absolute error was 0.33 eV (29% of the mean size) in rev-vdW-DF2, 0.49 (43%) in r²SCAN+rVV10, 0.33 (29%) in optB88-vdW and 0.29 (25%) in RPBE. In rev-vdW-DF2, all of them were too strong. RPBE's error is mostly that of NH₃ and two alkanes, which it binds too weakly or not at all. In rev-vdW-DF2, 7 differences between them of over 0.2 eV (0.61 on average) were 25% off, and 100% had the right sign. So rev-vdW-DF2 missed our pass mark (0.2 eV and 25%, with differences under 50% off and 85% right in sign). Trends between faces are barely tested. No measured case had a halogen, a precursor or a large ligand, or was on Mo or a compound.", "That check is of clean faces. Among spectators only two values were checked, water's binding among O on Ru and CO's barrier to burning among O on Rh (with 0.44 of a layer, against the measured 0.5), and the mean absolute error was 0.18 eV (20% of the mean size) in rev-vdW-DF2, 0.33 (37%) in r²SCAN+rVV10, 0.18 (21%) in optB88-vdW and 0.27 (30%) in RPBE. These are too few for a pass.", "A lower arrangement may exist. A fragment that is no step's reactant has seldom had such a start.", "Of 161 random states and tops on covered faces, a search twice as long from another seed found one lower by over 0.1 eV for 29 (18%), by 1.12 eV at most, and only a higher one for 25. It found one for 1 of the 2 that had none.", "In 14 random cases with no spin in the narrower cells, VASP's r²SCAN+rVV10 gave the saddles' heights over their two ends within 0.008 eV of this program's on average (1.0% of their mean size), and 0.04 eV at worst."], "search": "The learned potential PET-MAD relaxed 70 starts, and then 32 changes to the lowest. Some were set aside, as a spectator rose out of contact with the slab (14 starts); a spectator broke up (9 starts); it bonded to a spectator (2 starts); two spectators came within bonding distance (1 start). Another learned potential relaxed the lowest again. DFT relaxed 4 of the proposed structures.", "reaction": "CH3(g) → CH3*", "its_energy_eV": {"covered": {"rev-vdW-DF2": -1.56, "r²SCAN+rVV10": -1.38, "optB88-vdW": -1.58, "RPBE": -1.56, "range": "0.20 eV, 13% of their mean size (0.20 eV without RPBE)", "signs": "agree"}, "clean": {"rev-vdW-DF2": -1.69, "r²SCAN+rVV10": -1.69, "optB88-vdW": -1.59, "RPBE": -1.12}}, "rise_from_the_clean_face_eV": {"rev-vdW-DF2": 0.13, "r²SCAN+rVV10": 0.31, "optB88-vdW": 0.01, "RPBE": -0.44, "range": "0.75 eV, 337% of their mean size (0.30 eV without RPBE)", "signs": "differ, but only by RPBE's"}, "in_rev-vdW-DF2": {"bonded": "C to 1 Al and 1 Ni", "bonded_on_the_clean_face": "C to 1 Al and 2 Ni", "bonds_to_the_slab_Å": {"C1–Ni(s)": [2.14], "C1–Al(s)": [2.37]}, "own_bonds_Å": {"C1–H2": 1.11, "C1–H3": 1.11, "C1–H4": 1.1}, "bader_charge_e": -0.55, "bader_charges_e": {"C1": -0.52, "H2": -0.02, "H3": -0.03, "H4": 0.02}, "work_function_eV": {"the_layer_alone": 3.74, "with_it": 3.8}, "wavenumbers_cm-1": "143 185 249 341 477 662 1182 1365 1375 2844 2900 2990", "to_the_nearest_spectators_Å": ["H4–H(l) 2.01", "H2–H(l) 2.34", "H2–H(l) 2.52"], "structure_Å": "C1 0.00 0.00 1.52; H2 -1.04 -0.01 1.92; H3 0.39 0.96 1.91; H4 0.52 -0.81 2.05; Al(s) -1.51 0.08 -0.30; Ni(s) 0.76 -0.77 -0.32; H(l) 0.92 -2.69 2.63; H(l) -2.89 -1.37 2.36; H(l) -1.12 1.17 4.14"}, "notes": ["Some of the clean face's values are from a cell of another width."], "run_times": ["a search for a fragment's layers with the learned potential PET-MAD (256 atoms): 5,318 s on 16 vCPUs (AMD EPYC).", "anneals by molecular dynamics, and relaxations with a learned potential, and not DFT (192 atoms): 163 s on one shared H100.", "relaxations with a learned potential, and not DFT, 2 runs (192 to 196 atoms): 3 s each on one shared H100.", "rev-vdW-DF2 relaxation of a slab in our DFT code, 8 runs (192 to 196 atoms): 376 to 1,202 s each on 16 vCPUs (AMD EPYC, Intel Xeon).", "rev-vdW-DF2 single point on a slab in our DFT code, with a search for lower electronic states, 2 runs (192 atoms): 50 to 543 s each on 16 vCPUs (AMD EPYC).", "a search for a fragment's poses with the learned potential PET-MAD (116 atoms): 153 s on 16 vCPUs (AMD EPYC).", "a search for a fragment's poses among spectators with the learned potential PET-MAD (196 atoms): 1,116 s on 16 vCPUs (AMD EPYC).", "r²SCAN+rVV10 single point on a slab in our DFT code, with a search for lower electronic states, 2 runs (192 to 196 atoms): 259 to 423 s each on 16 vCPUs (AMD EPYC).", "optB88-vdW single point on a slab in our DFT code, with a search for lower electronic states, 2 runs (192 to 196 atoms): 103 to 119 s each on 16 vCPUs (AMD EPYC).", "RPBE single point on a slab in our DFT code, with a search for lower electronic states, 2 runs (192 to 196 atoms): 78 to 136 s each on 16 vCPUs (AMD EPYC, Intel Xeon).", "a run of our DFT code that needed more memory (196 atoms): 806 s on 16 vCPUs (Intel Xeon).", "rev-vdW-DF2 single point on a slab in our DFT code, with a search for lower electronic states (196 atoms): 246 s on 32 vCPUs (AMD EPYC).", "rev-vdW-DF2 force constants of an adsorbate by finite differences in our DFT code (196 atoms): 1,838 s on 16 vCPUs (Intel Xeon)."]}